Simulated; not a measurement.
{"formula": "SrBi2Ta2O9", "space_group": "Cmc2_1", "property": "orbital make-up of the electronic states", "method": {"name": "r²SCAN+rVV10, with Löwdin's projections of the states", "program": "our DFT code", "known_error": "In our tests on 61 crystals, our DFT code and VASP agreed within 0.05 eV on a centre and 1 point on a share nine times in ten, but another choice of orbitals often changes a share by 10 to 60% of itself, and typically moves a centre by 0.1 eV, or by 0.3 for an early metal's d and 0.7 for a metal's p."}, "notes": ["Our DFT code projects the states on free atoms' orbitals, made orthogonal by Löwdin's method, and our own script averages over energy, so counts and shares are approximate.", "A shell's centre is the mean energy of the middle 80% of its filled states, over all its element's atoms, and its marks are the means around their 10% and 90% points. Its count includes its share of the bonds, so a formally empty shell has one too.", "What a shell has below the lowest energy that is counted, as in the 2s bands of N, O and F, is left out, so its count can be short.", "Energies are from the valence-band top, and states are counted down to −12 eV, or −17 for Bi 6s. A shell may have gaps between its marks, so its centre is a mean and needn't be a level. Weight in a distant band can pull a mark far out, and the centre too.", "The shares of the highest filled and the lowest empty state are means over any states that are degenerate with them. Those within 0.3 eV can differ, since a flatter band nearby can outweigh that state.", "The rest of the states lies in shells that aren't named, such as most elements' outer s, or in no orbital, as between the atoms. Most metals' empty p shells aren't projected on, so their neighbours' counts and shares take in part of that weight.", "The empty d shell of Sr is projected on for the shares, and not for the counts.", "The d shell of Sr is wide enough to take in part of the neighbours' states, so its weight in the filled states can be too high.", "These states are calculated without spin–orbit coupling, which would split Bi 6p and Ta 5d.", "The remaining notes are on the crystal's structure and ground state.", "A crystal with this formula and space group has been made, but this one began from another, predicted structure, and needn't have the same arrangement of atoms.", "Without spin–orbit coupling, a wide gap in r²SCAN+rVV10 of an oxide of Bi is typically within about 10% of the measured edge of absorption.", "With spin–orbit coupling a gap in r²SCAN+rVV10 is usually too narrow, so it needn't be nearer the real one than the gap without."], "values": {"filled_shells": {"Bi 6s": {"electrons_per_atom": 1.6, "centre_eV": -8.39, "lower_mark_eV": -10.2, "upper_mark_eV": -1.7}, "Bi 6p": {"electrons_per_atom": 1.4, "centre_eV": -3.5, "lower_mark_eV": -5.0, "upper_mark_eV": -1.4}, "Ta 5d": {"electrons_per_atom": 2.3, "centre_eV": -3.7, "lower_mark_eV": -5.2, "upper_mark_eV": -2.0}, "O 2p": {"electrons_per_atom": 5.0, "centre_eV": -2.34, "lower_mark_eV": -4.7, "upper_mark_eV": -0.6}}, "shares_within_0.3_eV_of_the_valence_band_top_percent": {"O 2p": 96, "Sr 4d": 1, "the rest": 1}, "shares_within_0.3_eV_of_the_conduction_band_bottom_percent": {"Bi 6p": 67, "O 2p": 16, "Ta 5d": 2, "Bi 6s": 2, "the rest": 13}, "shares_of_the_highest_filled_state_percent": {"O 2p": 99, "the rest": 1}, "shares_of_the_lowest_empty_state_percent": {"Bi 6p": 67, "O 2p": 16, "Ta 5d": 2, "Bi 6s": 1, "the rest": 14}}, "structure": {"cell": {"a": 30.001, "b": 5.529, "c": 5.512}, "sites": [["Sr", "4a", 0, 0.2452, 0], ["Bi", "8b", 0.1978, 0.2712, 0.4362], ["Ta", "8b", 0.0691, 0.2536, 0.4998], ["O", "4a", 0, 0.2088, 0.4981], ["O", "8b", 0.0556, 0.499, 0.7497], ["O", "8b", 0.0685, 0.0012, 0.2477], ["O", "8b", 0.131, 0.3241, 0.4983], ["O", "8b", 0.2154, 0.39, 0.7851]], "relaxed_in": "r²SCAN+rVV10", "starting_structure": "a calculated one from the Alexandria database"}, "ground_state": {"method": "r²SCAN+rVV10", "program": "our DFT code", "energy_above_hull_meV_per_atom": 120, "magnetic_order": "none"}, "notes_on_the_results": {"notes": ["The remaining notes are on the crystal's structure and ground state.", "The crystal lies 120 meV per atom above another structure of this formula, a measured one (COD 1525918) in space group Cmc2_1 too but with its atoms arranged differently."]}, "run_times": {"this_property": ["Our DFT code, r²SCAN+rVV10 single point with density of states, 2 runs (28 atoms, 5×5×5 k-mesh, 10×10×10 k-mesh for the density of states): 3.8 to 4.4 min each on 16 vCPUs (AMD EPYC).", "Of these, the runs added for the analysis of the shells (methods run: r²SCAN+rVV10) used 71 vCPU-minutes.", "Of these, the runs added for the analysis of the band edges (methods run: r²SCAN+rVV10) used 61 vCPU-minutes.", "A calculation may also rest on runs that weren't added for it."]}}